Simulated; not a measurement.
{"formula": "Ra2MnZrO6", "space_group": "Fm-3m", "property": "refractive index and optical absorption", "method": {"name": "r²SCAN+U by independent particles, moved to HSE06's gap, without excitons, local fields, phonons or spin–orbit coupling", "program": "dft", "known_error": "We have no test on magnets, and in our tests on 54 other crystals with direct gaps over 1.2 eV, it missed the refractive index measured below the gap by 3% on average."}, "notes": ["In a magnet one shift for all transitions is crude, and those within an ion's own shell, which colour many such crystals, are missing. Its magnetic order, with its orbitals, has less symmetry than the given structure, and so adds to any difference between polarisations. Domains, or warmth, would average that part out.", "Spin–orbit coupling, which is left out, narrows the band gap by an estimated 0.15 eV, and may move the onsets by as much.", "The onsets share the error of HSE06's gap. In our tests on 44 magnetic insulators of 3d metals, HSE06 missed the measured gap, mostly an edge of absorption, by 0.7 eV on average, and was usually too wide.", "The remaining notes are on the crystal's structure and ground state.", "Nearly all the compounds of Ra from which the hull is built are copies of like elements' compounds, so a missing competing phase is likelier than usual.", "In our tests on oxides, the gap in r²SCAN with a U missed measured ones by 0.5 eV on average, and was about as often too wide as too narrow.", "With spin–orbit coupling a gap in r²SCAN+U is usually too narrow, so it needn't be nearer the real one than the gap without.", "r²SCAN+U can choose the wrong magnetic order, or give one to a crystal that really has none."], "caution": "Some of these results are doubtful; see the notes after them.", "values": {"refractive_index_at_long_wavelengths": 2.3, "electronic_permittivity": 5.28, "refractive_index_at_589_nm": 2.41, "abbe_number": 13, "onset_of_direct_absorption_at_1_per_μm_eV": 3.21, "onset_above_band_gap_eV": 0.03, "onset_of_direct_absorption_at_10_per_μm_eV": 3.34, "direct_absorption_at_589_nm_per_μm": 0, "efficiency_of_an_ideal_solar_cell_0.5_μm_thick_by_direct_absorption_percent": 2.8}, "structure": {"cell": {"a": 8.19}, "sites": [["Ra", "8c", 0.25, 0.25, 0.25], ["Mn", "4a", 0, 0, 0], ["Zr", "4b", 0.5, 0.5, 0.5], ["O", "24e", 0.2402, 0, 0]], "relaxed_in": "r²SCAN+U (U = 1.7 eV on Mn)", "starting_structure": "a guess, made by putting other elements into a known structure and scaling its cell"}, "ground_state": {"method": "r²SCAN+U", "program": "dft", "energy_above_hull_meV_per_atom": 81, "magnetic_order": "antiferromagnetic"}, "notes_on_the_results": {"notes": ["Every transition is moved up by 1.09 eV, which makes the least direct gap 3.18 eV, as in HSE06. That is also its band gap.", "The transition across r²SCAN+U's least direct gap is forbidden or nearly so: its Kane energy 2|p|²/m is under 0.01 eV. The first transition at that point whose mean Kane energy is 1 eV or more lies 0.04 eV higher.", "Up to 10 eV, the mean ε₂, smoothed by 0.1 eV, has peaks of 3.1 at 3.6 eV, 6.6 at 5.7 eV and 5.7 at 7.1 eV.", "Sunlight (AM1.5G) offers 1.1 mA/cm² above the band gap of 3.18 eV, of which a film 500 nm thick on a mirror, with no reflection at its front, absorbs 1.1. With only the radiative loss of a perfect absorber with that gap, a film's efficiency would be 2.8%.", "The order of its spins splits polarisations that the given structure makes alike, so the spread of the onsets is unsure, and the birefringence may owe something to that order.", "The remaining notes are on the crystal's structure and ground state.", "In rougher runs, whose k-points may differ, another magnetic order lies only 1.9 meV per Mn above the one that is given, and has a gap in r²SCAN+U that is about 0.5 eV narrower."]}, "run_times": {"this_property": ["HSE06 single point with band energies (20 atoms, 25 k-points, bands at 6 k-points, spin-polarised): 45 s on 32 vCPUs (Intel Xeon).", "r²SCAN+U single point with independent-particle optics, 2 runs (20 atoms, 256 k-points, spin-polarised): 31 s (1 k-point for the optics, 69 empty bands) and 19 min (100 empty bands, k·p interpolation between the k-points) on 16 vCPUs (Intel Xeon).", "Together these used 5.6 vCPU-hours."]}}